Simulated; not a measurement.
{"formula": "SrSi", "space_group": "Pnma", "property": "relaxed structure and formation energy", "method": {"name": "r²SCAN", "program": "dft", "known_error": "On alloys and other crystals with few anions or none in our tests, it missed measured formation enthalpies by 0.05 eV per atom and volumes by 1.5% on average. Its competing phases and elements may have used any of our builds. Put on one zero, their energies agreed within 0.13 meV per atom in nine of ten, but about one magnetic run in fifty ended in another state."}, "notes": ["A learned potential took the relaxation's first steps, and DFT finished it. No distortion of lower symmetry was looked for, except any that an order of spins or orbitals brings, so the crystal may be unstable against one.", "The hull is built from a list of measured and predicted phases of these elements, in the same method. Most of those were relaxed by a learned potential and then loosely by DFT, which in a few left the potential's cell as it was.", "The states at the Fermi level are averaged over about 0.1 eV.", "The formation energy is relative to fcc Sr (ferromagnetic in r²SCAN, unlike the real metal; the moments lower that metal by about 8 meV per Sr atom) and diamond Si.", "The relaxed crystal is itself among the listed phases, one from the Materials Project."], "values": {"formation_energy_eV_per_atom": -0.538, "energy_above_hull_meV_per_atom": 9, "cohesive_energy_eV_per_atom": 3.77, "band_gap_eV": 0.0, "states_at_fermi_level_per_eV_per_atom": 0.21, "unenhanced_sommerfeld_coefficient_mJ_per_K2_per_mol_of_atoms": 0.49, "density_g_per_cm3": 3.48, "volume_Å3_per_atom": 27.57, "magnetic_order": "none", "dimensions_of_bonding": 3, "is_polar": false, "nearest_neighbours_Å": {"Si–Si": 2.48, "Sr–Si": 3.26}, "neighbours": {"Sr": "7 Si at 3.26 to 3.40 Å and 8 Sr (4 at 3.87, 2 at 4.03 and 2 at 4.05 Å)", "Si": "2 Si at 2.48 Å (110° apart) and 7 Sr at 3.26 to 3.40 Å"}, "lowest_mixture_of_other_formulas": [{"formula": "Sr5Si6", "space_group": "Cmmm", "share_of_atoms": 0.733, "formation_energy_eV_per_atom": -0.503, "structure_is_from": "Alexandria"}, {"formula": "Sr5Si3", "space_group": "I4/mcm", "share_of_atoms": 0.267, "formation_energy_eV_per_atom": -0.482, "structure_is_from": "the Materials Project"}], "energy_above_that_mixture_meV_per_atom": -41}, "measured": ["Measured on SrSi (CrB type (CaSi isotype), Cmcm): density 3.47 g/cm³ (single crystal, X-ray density).", "Measured on SrSi (Cmcm): formation enthalpy -103.4 kJ/mol (powder, 298 K, Knudsen effusion mass spectrometry and weight loss).", "Measured on SrSi (Cmcm): volume 27.64 Å³/atom (diffraction)."], "structure": {"cell": {"a": 8.908, "b": 4.047, "c": 6.119}, "sites": [["Sr", "4c", 0.181, 0.25, 0.1085], ["Si", "4c", 0.0323, 0.25, 0.6066]], "relaxed_in": "r²SCAN", "before_relaxation": {"source": "a calculated one from the Alexandria database", "space_group": "Pnma", "cell": {"a": 8.898, "b": 4.045, "c": 6.142}, "sites": [["Sr", "4c", 0.1806, 0.25, 0.1083], ["Si", "4c", 0.0322, 0.25, 0.6076]]}}, "notes_on_the_results": {"notes": ["The crystal lies 9 meV per atom above another structure of this formula, a measured one (COD 1538529) in space group Cmcm. That structure has a formation energy of −0.547 eV per atom and 27.7 Å³ per atom, and is listed with 4 atoms in its primitive cell. On its own mesh of k-points, that structure's gap is zero in r²SCAN.", "No moments survive from a start with parallel spins.", "Its electrons could fill whole bands, but these overlap the next by at least 0.72 eV."]}, "run_times": {"relaxation_and_ground_state": ["The learned potential PET-MAD, first guess at the structure, which DFT may not use (8 atoms): 13 s on 4 vCPUs (Intel Xeon).", "r²SCAN single point, 4 runs (8 atoms): from 8 s (144 k-points, light settings) to 17 s (384 k-points) on 4 vCPUs (Intel Xeon), summing to 52 s.", "r²SCAN relaxation (8 atoms, 168 k-points, 6 steps): 12 s on 16 vCPUs (AMD EPYC).", "r²SCAN single point with band energies, 2 runs (8 atoms, 210 k-points): 6 s (bands at 195 k-points) and 7 s (bands at 592 k-points) on 16 vCPUs.", "r²SCAN single point with band energies, 2 runs (8 atoms, 210 k-points, bands at 22 k-points): 18 s each on 4 vCPUs (Intel Xeon).", "Together these used 13 vCPU-minutes."]}}